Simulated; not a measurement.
{"formula": "Al2O3", "space_group": "P2_1/c", "property": "Bader charges", "method": {"name": "r²SCAN, with Bader's analysis of the density", "program": "our DFT code", "known_error": "In our tests on over 100 crystals, our DFT code's and VASP's mean charges of an element differed by 0.01 e in the median, and by about 0.3 e at most, in perchlorates, where our DFT code's match a calculation with all the electrons."}, "notes": ["A Bader charge is not an oxidation state: in a salt it's usually smaller, and in an alloy it also counts how the atoms share the space.", "Our own script averages the atoms' charges, and gives any maximum of the density on a bond between two like atoms of a non-metal or metalloid to those atoms.", "The remaining notes are on the crystal's structure and ground state.", "The gap in r²SCAN is typically 20 to 30% too narrow, by our tests."], "structure": {"cell": {"a": 3.157, "b": 12.043, "c": 5.207, "beta": 105.53}, "sites": [["Al", "4e", 0.0793, 0.166, 0.1564], ["Al", "4e", 0.3185, 0.067, 0.6767], ["O", "4e", 0.094, 0.1943, 0.5038], ["O", "4e", 0.1728, 0.0078, 0.3095], ["O", "4e", 0.4828, 0.6266, 0.4957]], "relaxed_in": "r²SCAN", "starting_structure": "a calculated one from the Alexandria database"}, "values": {"mean_charges_e": {"Al": 2.58, "O": -1.72}, "mean_basin_volumes_Å3": {"Al": 3.4, "O": 13.6}}, "ground_state": {"method": "r²SCAN", "program": "our DFT code", "energy_above_hull_meV_per_atom": 93, "magnetic_order": "none"}, "notes_on_the_results": {"notes": ["The remaining notes are on the crystal's structure and ground state.", "The crystal lies 93 meV per atom above another structure of this formula, a measured one (COD 2300448) in space group R-3c."]}, "run_times": {"this_property": ["Our DFT code, r²SCAN single point with Bader charges (20 atoms, 192 k-points): 7 s on 16 vCPUs (AMD EPYC)."]}}